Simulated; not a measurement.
{"formula": "Ba6Co25S27", "space_group": "P-1", "property": "relaxed structure and formation energy", "method": {"name": "r²SCAN", "program": "dft", "known_error": "On compounds other than oxides and halides in our tests, it missed measured formation enthalpies by 0.06 eV per atom and volumes by 1.6% on average. Its competing phases and elements may have used any of our builds. Put on one zero, their energies agreed within 0.13 meV per atom in nine of ten, but about one magnetic run in fifty ended in another state."}, "notes": ["DFT took every step of the relaxation. No distortion of lower symmetry was looked for, except any that an order of spins or orbitals brings, so the crystal may be unstable against one.", "The hull is built from a list of measured and predicted phases of these elements, in the same method. Most of those were relaxed by a learned potential and then loosely by DFT, which in a few left the potential's cell as it was.", "In our tests the cohesive energies of 22 transition metals missed by 0.4 eV per atom on average, and a compound carries its elements' errors in proportion.", "A label such as Ba1 counts that element's sites, in the structure's order.", "The formation energy is relative to bcc Ba, ferromagnetic fcc Co (lower in r²SCAN than its usual form) and orthorhombic S₈.", "r²SCAN's large moments can open a gap in a chalcogenide or pnictide of Fe, Co or Ni that is really a metal, as FeSe is, though a real gap may also be over twice as wide.", "r²SCAN can choose the wrong magnetic order, or give one to a crystal that really has none.", "r²SCAN puts the magnetic metals Cr, Fe and Co too low in energy beside many of their compounds, so this crystal's energy above the hull may be too high."], "structure": {"cell": {"a": 10.113, "b": 10.195, "c": 10.224, "alpha": 90.34, "beta": 90.41, "gamma": 90.46}, "sites": [["Ba", "2i", 0.1942, 0.495, 0.4968], ["Ba", "2i", 0.499, 0.5015, 0.1958], ["Ba", "2i", 0.4987, 0.8049, 0.5038], ["Co", "1a", 0, 0, 0], ["Co", "2i", 0.1231, 0.1282, 0.3701], ["Co", "2i", 0.1264, 0.1308, 0.6373], ["Co", "2i", 0.1271, 0.3569, 0.1292], ["Co", "2i", 0.1268, 0.6324, 0.1305], ["Co", "2i", 0.1392, 0.3505, 0.8635], ["Co", "2i", 0.1386, 0.6481, 0.8703], ["Co", "2i", 0.1404, 0.871, 0.3546], ["Co", "2i", 0.1409, 0.8658, 0.6481], ["Co", "2i", 0.3554, 0.8595, 0.1265], ["Co", "2i", 0.357, 0.1374, 0.8699], ["Co", "2i", 0.3623, 0.875, 0.8695], ["Co", "2i", 0.3651, 0.1242, 0.1301], ["S", "1h", 0.5, 0.5, 0.5], ["S", "2i", 0.0007, 0.9988, 0.2374], ["S", "2i", 0.0047, 0.7652, 0.0021], ["S", "2i", 0.0062, 0.5002, 0.7542], ["S", "2i", 0.0073, 0.7544, 0.4983], ["S", "2i", 0.2361, 0.0003, 0.9978], ["S", "2i", 0.2426, 0.0009, 0.5018], ["S", "2i", 0.2444, 0.4984, 0.9999], ["S", "2i", 0.2709, 0.2681, 0.2709], ["S", "2i", 0.279, 0.7187, 0.2762], ["S", "2i", 0.2824, 0.2752, 0.7169], ["S", "2i", 0.2846, 0.72, 0.7243], ["S", "2i", 0.4995, 0.7591, 0.9955], ["S", "2i", 0.4991, 0.9944, 0.2441]], "relaxed_in": "r²SCAN", "before_relaxation": {"source": "a measured one from the Crystallography Open Database", "space_group": "Pm-3m", "cell": {"a": 10.033}, "sites": [["Ba", "6e", 0.304, 0, 0], ["Co", "1b", 0.5, 0.5, 0.5], ["Co", "24m", 0.3678, 0.3678, 0.1378], ["S", "1a", 0, 0, 0], ["S", "6f", 0.2639, 0.5, 0.5], ["S", "8g", 0.2233, 0.2233, 0.2233], ["S", "12h", 0.2538, 0.5, 0]]}}, "values": {"formation_energy_eV_per_atom": -0.809, "energy_above_hull_meV_per_atom": 63, "cohesive_energy_eV_per_atom": 4.43, "band_gap_eV": 0.12, "gap_is_direct": false, "least_direct_gap_eV": 0.16, "density_g_per_cm3": 4.98, "volume_Å3_per_atom": 18.17, "magnetic_order": "ferrimagnetic", "kind_of_order_is_decided_in_this_method": true, "net_moment_μB_per_formula_unit": 1.0, "dimensions_of_bonding": 3, "is_polar": false, "nearest_neighbours_Å": {"Co–S": 2.23, "Ba–S": 3.09}, "neighbours": {"Ba1, Ba2 and Ba3": "9 S at 3.09 to 3.40 Å", "Co1": "6 S (4 at 2.39 and 2 at 2.43 Å) [CoS₆ octahedron]", "Co2, Co3, Co4, Co5 and Co12": "4 S at 2.23 to 2.32 Å and 3 Co at 2.63 to 2.81 Å [CoS₄ tetrahedron, angles 102 to 125°]", "Co6, Co7, Co8, Co9 and Co10": "4 S at 2.23 to 2.33 Å and 2 Co at 2.63 to 2.72 Å [CoS₄ tetrahedron, angles 97 to 129°]", "Co11": "4 S at 2.24 to 2.31 Å and 2 Co at 2.66 and 2.68 Å [CoS₄ tetrahedron, angles 100 to 128°]", "Co13": "4 S (2 at 2.23, 1 at 2.25 and 1 at 2.27 Å) and 3 Co (1 at 2.66, 1 at 2.70 and 1 at 2.76 Å) [CoS₄ tetrahedron, angles 104 to 120°]", "S1": "6 Ba (2 at 3.09 and 4 at 3.11 Å)", "S2, S3 and S6": "5 Co at 2.24 to 2.43 Å", "S4, S5 and S8": "4 Co at 2.24 to 2.33 Å and 2 Ba at 3.25 to 3.29 Å", "S7 and S13": "4 Co at 2.23 to 2.28 Å and 2 Ba at 3.27 to 3.34 Å", "S9, S10, S11 and S12": "3 Co at 2.23 to 2.30 Å and 3 Ba at 3.25 to 3.40 Å", "S14": "4 Co at 2.23 to 2.32 Å and 2 Ba at 3.28 and 3.29 Å"}, "shortest_distances_of_other_pairs_Å": {"Ba–Ba": 3.93, "Ba–Co": 3.97}, "lowest_mixture_of_other_formulas": [{"formula": "CoS", "space_group": "F-43m", "share_of_atoms": 0.724, "formation_energy_eV_per_atom": -0.51, "structure_is_from": "our own calculations"}, {"formula": "BaS", "space_group": "Fm-3m", "share_of_atoms": 0.207, "formation_energy_eV_per_atom": -2.428, "structure_is_from": "the Materials Project"}, {"formula": "Co", "share_of_atoms": 0.069}], "energy_above_that_mixture_meV_per_atom": 63}, "measured": ["Measured at an unlisted temperature, in space group Pm-3m: a = 10.033 Å (Snyder et al., Inorganic Chemistry, 1992; COD 1005012). The relaxed volume is 4.4% larger. The relaxed crystal is less symmetric than the measured one: its cell's shape differs by strains of up to 0.9%, and its atoms are displaced by up to 0.14 Å.", "Measured on Ba6Co25S27 (Pm-3m): volume 17.41 Å³/atom (diffraction)."], "notes_on_the_results": {"notes": ["The crystal's relaxation began in space group Pm-3m with 58 atoms in the primitive cell, and didn't keep that symmetry.", "Through its 9 S, each Ba shares faces with 5 Ba, edges with 8 Co, and corners with 1 Ba and 12 Co. Through its 4 to 6 S, each Co shares edges with 0 to 2 Ba and 0 to 3 Co, and corners with 0 to 3 Ba and 6 to 24 Co (Co–S–Co 88 to 129°).", "Started from a learned potential's guess instead, DFT ends with 2 of the 58 atoms over 0.15 Å from the places that are given, by up to 0.16 Å for S. That is 64 meV higher for all 58 atoms together, though on another k-mesh.", "Another structure of this formula, a measured one (COD 1005012) in space group Pm-3m, lies 1 meV per atom above the crystal, which counts as a tie, and has nearly the same volume.", "The band gap runs from the top of the valence bands at the zone-boundary point k = (0.5, 0, 0) in the majority spin to the bottom of the conduction bands at Γ in the other. The least direct gap within one spin lies at the zone-boundary point k = (0.5, 0, 0). Here k is in the reciprocal axes of the conventional cell."]}, "run_times": {"relaxation_and_ground_state": ["The learned potential PET-OMat, first guess at the structure, which DFT may not use (58 atoms): 10 s on 4 vCPUs (AMD EPYC).", "r²SCAN single point, 218 runs: from 16 s (58 atoms, 54 k-points, light settings) to 23 min (58 atoms, 54 k-points, spin-polarised, light settings) on 16 vCPUs (AMD EPYC), summing to 14 h.", "r²SCAN relaxation, 26 runs (spin-polarised): from 49 s (58 atoms, 3×3×3 k-mesh, 5 steps) to 50 min (58 atoms, 54 k-points, 22 steps) on 16 vCPUs (AMD EPYC), summing to 3.8 h.", "r²SCAN single point, with its SCF unconverged, 5 runs (58 atoms, spin-polarised): from 6.1 min (54 k-points, light settings) to 14 min (3×3×3 k-mesh) on 16 vCPUs (AMD EPYC), summing to 43 min.", "r²SCAN single point, 5 runs (58 atoms, spin-polarised): from 8.2 min (54 k-points, light settings) to 50 min (3×3×3 k-mesh) on 32 vCPUs, summing to 1.7 h.", "r²SCAN single point with band energies, 3 runs (58 atoms, 36 k-points, spin-polarised): from 2.5 min (bands at 15 k-points) to 3.8 min (bands at 88 k-points) on 16 vCPUs (AMD EPYC), summing to 9.3 min.", "Together these used 349 vCPU-hours."]}}